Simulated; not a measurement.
{"material": "amorphous SiO₂/largely crystalline HfO₂ with an oxide layer of 75% Zr and 25% Dy", "family": "dipole layers between amorphous silica and largely crystalline hafnia", "design": {"dopant": "Dy", "codopant": "Zr", "share": 75}, "added_cations_1e14_per_cm2": {"Dy": 1.81, "Zr": 5.44}, "method": "Learned potentials made this structure. NEP89 quenched the two films, and PET-MAD relaxed them, and then, with every mass set to 25 u, melted the middle of the stack at 5000 K, held it at 3200 K for 4.5 ps, cooled it to 1400 K in 9 ps and then to 100 K, and relaxed it. r²SCAN in our DFT code at 500 eV (PAW, Γ point, dipole correction) then relaxed it for up to 12 steps, towards 0.12 eV/Å. Atoms tagged 0 stayed where the potentials put them, and those tagged 2 moved as one body. The undoped stacks' and crystalline oxides' values were calculated beforehand in our DFT code, with the same PAW files. A threshold shift is the vacuum step of a blank, which is the same stack with a layer of HfO₂, less this stack's. The learned potential is poor for open 4f shells, so it melted Y in place of Dy, and only the DFT relaxation tells the two apart. There Dy is trivalent, with its 4f electrons held in the core, so their levels are left out of the gap.", "check_against_measurements": "This method missed its check: for six elements, differences between mean shifts were 0.32 V off, where 0.25 was allowed and predicting no change gives 0.44. That supports a large change's direction, and not its size. The other quantities are unchecked. Measured with Dy alone, in other stacks: about −0.25 V from a 1 nm cap, of which an unknown share reached the interface (Van Elshocht et al., Journal of Vacuum Science and Technology B 27, 209, 2009). No measured shift was compared for Zr.", "limits": "There is no silicon channel, gate metal or fixed charge, and the layer was put at the interface by hand. The potentials have no explicit long-range electrostatics. PET-MAD's energies favour large dipoles more than r²SCAN's do, so it probably exaggerates differences between layers. The slab's free faces can set its gap. The melt's height is fixed by an assumed volume for each oxide, which the added thickness mostly repeats.", "note": "This is one small glass. Its step scatters from glass to glass by 0.6 to 1.2 V, depending on the layer, so only the mean of many is a prediction. A state's shares are as our DFT code divides it among the atoms, and another division would give other shares.", "caution": "Some of these results are doubtful; see the notes after them.", "zero_of_the_shifts": "The blank only adds HfO₂ to HfO₂, which should shift nothing, yet its vacuum step lies 0.26 ± 0.05 V from that of the stack with no layer, for an unknown cause. So the zero of these shifts is unsure by about that much, and those from the blank were mostly more negative than the measured ones. This layer's mean shift is negative from the blank and positive from the stack with no layer, so the calculation doesn't show which way it moves a threshold.", "threshold_shift_of_all_cells_V": {"mean": -0.199, "standard_error": 0.063, "cells": 128, "mean_from_the_stack_with_no_layer": 0.065}, "r2SCAN": {"vacuum_step_hafnia_less_silica_eV": -1.51, "slab_gap_eV": 4.323, "highest_filled_state_shares": {"O": 0.95, "Si": 0.01, "Hf": 0.02, "Zr": 0.03, "Dy": 0.0}, "lowest_empty_state_shares": {"O": 0.38, "Si": 0.0, "Hf": 0.16, "Zr": 0.46, "Dy": 0.0}, "threshold_shift_V": -0.344, "largest_force_left_eV_per_angstrom": 0.142, "dopants": {"Dy": {"effective_coordination_number": 6.38, "oxygen_bond_angstrom": 2.335, "share_of_its_oxygens_on_Si": 0.42, "share_of_its_oxygens_on_Hf": 0.5}, "Zr": {"effective_coordination_number": 5.01, "oxygen_bond_angstrom": 2.059, "share_of_its_oxygens_on_Si": 0.31, "share_of_its_oxygens_on_Hf": 0.58}}, "Si_O_Si_bridges": 41, "oxygens_on_one_Si": 14, "O_O_bonds": 0}, "structure_from_the_learned_potentials": {"cell_angstrom": [10.5, 10.5, 29.0], "elements": "O O O O O O O O O O Si O O Si O Si O Si Si Si O O Si O Si Si O O O O O O O O O Si Si Si Si O O O O Si Si Si Si O O O O O O Si O Si Si Si O Si Si O O O Si O O O O O O O Hf O O Hf O O O Hf Hf O Hf O Hf Hf Hf Hf O Hf O O Hf O O O Hf Hf Hf O O O O O O O O O O O O Hf Hf O Hf Hf O O O Hf O O Hf O O O O O Hf O O O O O O Hf O O Hf O O O O Hf O O O Zr O O O O Zr O Zr Zr Zr O O O Zr O O O O Dy Dy", "tags": "00000010100110011001011100111000000101111111001101010010101110101011111111121122221111221121212211222221111222121122121111112121212212212211222211111111111111111111111", "positions_angstrom": [[5.554, 1.892, 6.175], [6.562, 4.452, 5.667], [10.26, 9.547, 7.612], [0.335, 1.472, 8.731], [4.855, 10.169, 7.539], [3.696, 0.195, 5.199], [9.277, 4.879, 11.602], [0.95, 10.071, 5.286], [2.595, 9.167, 14.731], [6.982, 8.707, 7.64], [5.445, 3.518, 6.469], [3.393, 6.896, 13.671], [4.861, 1.206, 11.111], [2.313, 3.588, 6.103], [0.058, 5.784, 7.878], [3.621, 7.01, 9.636], [9.254, 7.42, 12.336], [0.138, 5.9, 6.263], [1.889, 1.726, 8.335], [2.162, 5.884, 13.92], [4.656, 7.613, 8.444], [2.465, 5.988, 9.029], [6.823, 5.168, 16.734], [8.141, 3.757, 9.412], [2.177, 0.62, 5.659], [10.296, 10.442, 8.941], [0.896, 5.842, 12.914], [2.519, 0.107, 11.656], [9.301, 2.236, 11.162], [8.821, 9.131, 5.582], [3.919, 3.954, 6.011], [5.776, 3.847, 8.059], [0.394, 7.495, 5.914], [2.238, 0.575, 7.267], [6.264, 9.827, 5.399], [5.728, 10.346, 11.34], [7.304, 8.705, 6.027], [3.268, 1.451, 11.169], [0.882, 5.571, 9.252], [6.258, 7.625, 18.74], [8.961, 10.499, 9.858], [6.539, 5.612, 10.142], [2.979, 8.342, 10.274], [2.452, 2.902, 13.79], [7.601, 5.665, 6.109], [6.919, 4.729, 8.863], [8.784, 0.682, 11.329], [9.687, 0.185, 12.66], [7.612, 5.646, 7.732], [4.286, 6.211, 10.886], [9.173, 5.46, 5.662], [1.226, 8.546, 12.296], [2.057, 3.175, 7.65], [10.387, 9.056, 6.07], [0.858, 9.689, 9.882], [5.102, 0.3, 6.055], [5.723, 5.794, 11.557], [5.566, 8.991, 8.405], [0.363, 4.086, 9.78], [1.89, 9.254, 11.017], [9.388, 3.712, 10.456], [7.103, 7.134, 5.572], [5.823, 4.422, 12.424], [1.957, 2.213, 5.236], [10.198, 6.216, 11.832], [1.336, 4.87, 5.753], [5.81, 9.498, 9.935], [6.276, 6.973, 12.564], [2.8, 1.769, 9.655], [0.37, 6.598, 10.405], [5.018, 9.52, 12.538], [7.239, 0.382, 11.726], [6.748, 0.355, 15.727], [8.635, 0.803, 15.545], [8.221, 4.476, 19.49], [1.28, 7.183, 22.269], [6.72, 9.04, 14.601], [10.108, 1.73, 18.209], [8.279, 5.817, 23.745], [10.03, 4.518, 23.374], [4.782, 1.934, 22.272], [4.782, 5.814, 23.741], [10.006, 5.552, 19.579], [8.284, 1.755, 20.104], [2.887, 5.667, 19.657], [9.98, 0.294, 19.655], [6.528, 9.766, 23.371], [6.532, 4.521, 23.372], [1.181, 4.429, 20.008], [6.472, 0.54, 19.554], [6.528, 8.294, 21.979], [10.272, 4.25, 17.841], [1.279, 1.932, 22.273], [8.398, 6.984, 20.035], [1.278, 8.623, 23.794], [8.277, 0.565, 23.748], [4.835, 8.651, 17.599], [2.704, 0.376, 15.981], [10.027, 9.768, 23.372], [3.03, 3.043, 21.987], [10.03, 3.044, 21.986], [8.276, 8.623, 23.791], [4.783, 3.374, 23.798], [4.697, 6.331, 20.24], [7.782, 6.488, 16.997], [2.791, 9.516, 17.697], [2.576, 1.525, 17.805], [4.776, 0.564, 23.744], [10.03, 8.294, 21.982], [3.029, 8.295, 21.982], [4.66, 10.108, 15.954], [8.279, 7.182, 22.266], [1.317, 3.027, 18.522], [3.075, 7.018, 18.13], [4.778, 7.182, 22.267], [3.031, 4.518, 23.374], [1.361, 1.757, 20.135], [1.28, 5.813, 23.742], [1.357, 9.735, 19.887], [6.572, 5.905, 19.67], [1.581, 6.066, 15.459], [8.53, 3.048, 13.75], [4.519, 8.515, 14.209], [0.864, 2.898, 14.047], [8.28, 3.375, 23.798], [8.143, 9.748, 19.733], [10.027, 5.765, 21.786], [10.194, 6.897, 18.003], [8.28, 1.931, 22.274], [4.788, 9.822, 19.337], [1.279, 3.372, 23.801], [3.022, 0.516, 21.787], [4.747, 1.681, 20.138], [3.03, 5.767, 21.787], [10.025, 0.516, 21.788], [3.084, 0.478, 19.564], [4.779, 8.622, 23.795], [6.527, 0.516, 21.787], [8.431, 2.865, 18.242], [2.894, 4.323, 18.103], [1.276, 0.563, 23.746], [6.531, 5.766, 21.784], [6.532, 3.045, 21.984], [3.028, 9.769, 23.372], [6.884, 1.598, 17.866], [2.868, 2.594, 12.245], [6.132, 1.989, 14.769], [0.604, 9.1, 14.069], [4.747, 7.432, 16.009], [5.844, 4.971, 18.03], [0.784, 0.321, 15.148], [1.277, 6.972, 20.089], [1.29, 8.308, 18.474], [8.102, 5.683, 14.479], [9.781, 1.642, 14.156], [6.745, 3.749, 14.09], [7.862, 7.481, 13.763], [6.797, 9.55, 17.41], [2.965, 4.439, 14.118], [7.913, 3.959, 16.559], [8.239, 8.269, 18.26], [5.742, 4.959, 15.53], [9.767, 7.91, 14.977], [10.054, 9.405, 18.11], [3.165, 1.922, 14.854], [3.697, 5.52, 16.376], [9.807, 5.785, 15.987]]}, "structure_after_r2SCAN": {"cell_angstrom": [10.5, 10.5, 29.0], "elements": "O O O O O O O O O O Si O O Si O Si O Si Si Si O O Si O Si Si O O O O O O O O O Si Si Si Si O O O O Si Si Si Si O O O O O O Si O Si Si Si O Si Si O O O Si O O O O O O O Hf O O Hf O O O Hf Hf O Hf O Hf Hf Hf Hf O Hf O O Hf O O O Hf Hf Hf O O O O O O O O O O O O Hf Hf O Hf Hf O O O Hf O O Hf O O O O O Hf O O O O O O Hf O O Hf O O O O Hf O O O Zr O O O O Zr O Zr Zr Zr O O O Zr O O O O Dy Dy", "tags": "00000010100110011001011100111000000101111111001101010010101110101011111111121122221111221121212211222221111222121122121111112121212212212211222211111111111111111111111", "positions_angstrom": [[5.554, 1.892, 6.175], [6.562, 4.452, 5.667], [10.26, 9.547, 7.612], [0.335, 1.472, 8.731], [4.855, 10.169, 7.539], [3.696, 0.195, 5.199], [9.173, 4.872, 11.46], [0.95, 10.071, 5.286], [2.456, 9.147, 14.402], [6.982, 8.707, 7.64], [5.445, 3.518, 6.469], [3.185, 6.912, 13.278], [4.793, 1.278, 11.162], [2.313, 3.588, 6.103], [0.058, 5.784, 7.878], [3.594, 6.979, 9.563], [9.042, 7.452, 12.076], [0.138, 5.9, 6.263], [1.889, 1.726, 8.335], [1.999, 5.943, 13.72], [4.656, 7.613, 8.444], [2.438, 5.998, 8.927], [6.661, 5.076, 16.248], [8.117, 3.704, 9.354], [2.177, 0.62, 5.659], [10.296, 10.442, 8.941], [0.607, 5.856, 12.897], [2.512, 0.04, 11.65], [9.378, 2.205, 11.049], [8.821, 9.131, 5.582], [3.919, 3.954, 6.011], [5.776, 3.847, 8.059], [0.394, 7.495, 5.914], [2.238, 0.575, 7.267], [6.264, 9.827, 5.399], [5.711, 10.437, 11.284], [7.304, 8.705, 6.027], [3.186, 1.431, 11.164], [0.888, 5.55, 9.218], [6.06, 7.401, 18.34], [8.99, 10.429, 9.89], [6.569, 5.665, 10.113], [3.011, 8.29, 10.295], [2.252, 2.946, 13.688], [7.601, 5.665, 6.109], [6.919, 4.729, 8.863], [8.768, 0.714, 11.297], [9.601, 0.184, 12.67], [7.612, 5.646, 7.732], [4.209, 6.062, 10.738], [9.173, 5.46, 5.662], [1.049, 8.499, 12.104], [2.057, 3.175, 7.65], [10.387, 9.056, 6.07], [0.952, 9.705, 9.766], [5.102, 0.3, 6.055], [5.625, 5.733, 11.45], [5.566, 8.991, 8.405], [0.382, 4.066, 9.747], [1.886, 9.217, 10.943], [9.389, 3.685, 10.365], [7.103, 7.134, 5.572], [5.716, 4.3, 12.182], [1.957, 2.213, 5.236], [10.029, 6.235, 11.693], [1.336, 4.87, 5.753], [5.805, 9.57, 9.903], [6.019, 6.923, 12.52], [2.804, 1.731, 9.637], [0.362, 6.579, 10.352], [5.046, 9.55, 12.445], [7.206, 0.507, 11.647], [6.548, 0.304, 15.521], [8.426, 1.13, 15.662], [7.988, 4.223, 18.878], [1.054, 6.935, 21.802], [6.772, 9.03, 14.472], [9.964, 1.534, 17.807], [8.054, 5.57, 23.278], [9.804, 4.27, 22.907], [4.556, 1.686, 21.805], [4.556, 5.567, 23.274], [9.763, 5.295, 19.088], [8.056, 1.514, 19.58], [2.665, 5.477, 19.214], [9.785, 0.08, 19.213], [6.302, 9.519, 22.904], [6.307, 4.274, 22.905], [0.94, 4.206, 19.562], [6.276, 0.276, 19.111], [6.303, 8.047, 21.512], [10.099, 4.042, 17.309], [1.053, 1.685, 21.806], [8.18, 6.712, 19.587], [1.053, 8.375, 23.327], [8.052, 0.317, 23.282], [4.611, 8.459, 17.288], [2.6, 0.298, 15.678], [9.802, 9.521, 22.905], [2.805, 2.796, 21.521], [9.804, 2.797, 21.519], [8.051, 8.376, 23.324], [4.558, 3.127, 23.332], [4.494, 6.044, 19.783], [7.625, 6.361, 16.56], [2.598, 9.367, 17.312], [2.452, 1.38, 17.46], [4.551, 0.317, 23.277], [9.804, 8.046, 21.515], [2.804, 8.048, 21.515], [4.537, 9.998, 15.661], [8.054, 6.935, 21.8], [1.12, 2.834, 18.094], [2.966, 6.887, 17.757], [4.553, 6.935, 21.8], [2.805, 4.27, 22.907], [1.15, 1.525, 19.701], [1.055, 5.566, 23.276], [1.129, 9.492, 19.454], [6.362, 5.644, 19.196], [1.528, 6.148, 15.278], [8.421, 2.866, 13.393], [4.368, 8.419, 13.925], [0.682, 3.016, 14.12], [8.055, 3.128, 23.332], [7.98, 9.494, 19.388], [9.801, 5.518, 21.32], [9.998, 6.689, 17.586], [8.054, 1.684, 21.807], [4.552, 9.555, 19.035], [1.054, 3.124, 23.335], [2.797, 0.269, 21.321], [4.538, 1.447, 19.69], [2.804, 5.52, 21.321], [9.8, 0.268, 21.322], [2.876, 0.258, 19.163], [4.554, 8.375, 23.328], [6.301, 0.269, 21.321], [8.216, 2.55, 17.622], [2.69, 4.161, 17.676], [1.051, 0.316, 23.279], [6.306, 5.519, 21.317], [6.307, 2.797, 21.518], [2.803, 9.522, 22.905], [6.499, 1.474, 17.454], [2.577, 2.571, 12.144], [5.945, 1.808, 14.392], [0.418, 9.1, 13.837], [4.639, 7.312, 15.639], [5.597, 4.864, 17.484], [0.634, 0.281, 14.998], [1.055, 6.751, 19.622], [1.083, 8.104, 18.026], [8.077, 5.581, 14.114], [9.674, 1.658, 14.191], [6.639, 3.55, 13.782], [7.733, 7.422, 13.578], [6.57, 9.469, 17.226], [2.798, 4.484, 13.906], [7.654, 3.8, 16.048], [8.037, 8.071, 17.887], [5.609, 4.915, 15.017], [9.636, 7.862, 14.729], [9.834, 9.206, 17.668], [3.02, 1.963, 14.694], [3.633, 5.349, 16.046], [9.761, 5.646, 15.563]]}, "notes_on_the_results": {"known_limit": "Where our DFT code holds a lanthanide's 4f shell in the core, it uses pslibrary's PAW files with an added f projector. That projector was set by agreement with VASP, so a repeat in VASP isn't wholly independent. "}, "run_times": ["melt and quench of 2 cells with the learned potential PET-MAD, 64 runs (167 atoms): 2,020 to 5,222 s each on 4 vCPUs (AMD EPYC, Intel Xeon).", "r²SCAN relaxation in our DFT code, 128 runs (167 atoms): 122 to 805 s each on 16 vCPUs (AMD EPYC, Intel Xeon).", "HSE06 single point in our DFT code, 4 runs (167 atoms): 458 to 646 s each on 16 vCPUs (AMD EPYC)."]}